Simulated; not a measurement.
{"reaction": "Hf(NH2)2(NMe2)2 → Hf(NH2)(NMe2)2 + NH2", "what": "Loss of NH2 from diamidobis(dimethylamido)hafnium as a radical, in the gas", "ligands": {"NH2": "amido", "NMe2": "dimethylamido"}, "about": "Each species is calculated as one uncharged molecule in vacuum, in its lowest form found, whatever its form in a real solid, liquid or vapour. Molecules are chosen to fill series, and some have never been made.", "series": ["Loss of NH2 from M(NH2)2(NMe2)2 as a radical, in the gas", "Loss of X from Hf(NMe2)2X2 as a radical, in the gas", "Loss of NH2 from Hf(NH2)2Z2 as a radical, in the gas", "Loss of NH2 from Hf(NH2)ₙ(NMe2)₄₋ₙ as a radical, in the gas"], "method": {"program": "The DFT code, in Gaussian basis sets, with all electrons and scalar relativity (X2C).", "structures": "Shapes, conformers and spins were searched with the learned potential OrbMol-v2. The lowest few of each spin were then relaxed in PBE0-D3(BJ), which also gave the harmonic vibrations. That used x2c-TZVPPall on C and H, and the energies' basis on other atoms.", "energies": "Single points on those structures, each with a search for lower electronic states, in x2c-TZVPPall (quadruple zeta from K on) with added diffuse functions, and with no counterpoise correction. Open shells are unrestricted, and so is a singlet where that lowers it. Each species has the spin that is lowest in ωB97M-V, which is the main method. ωB97M(2) is a double hybrid. Its second-order term can fail badly for a partly filled d shell, above all in the first row.", "CCSD(T)": "On restricted Hartree–Fock orbitals, in x2c-TZVPPall, plus MP2's change on going to x2c-QZVPPall with added diffuse functions. Hf to Hg instead have cc-pwCVTZ-PP and cc-pwCVQZ-PP, with core potentials. The valence is correlated, with any shells just under it, and the rest is frozen. It isn't extrapolated to a complete basis.", "thermal_terms": "An ideal gas at 1 bar, of rigid rotors with PBE0-D3(BJ)'s unscaled harmonic vibrations. The entropy of modes under about 100 cm⁻¹ is damped by Grimme's formula. Only one conformer counts, so entropies and free energies of floppy molecules are rough. All the methods share these terms, and the spin–orbit shift.", "charges_and_bond_orders": "Intrinsic charges and spin populations come from the DFT code's own form of intrinsic atomic orbitals, and bond orders are Wiberg–Mayer indices in similar orbitals.", "spin_orbit_coupling": "Its shift is that of self-consistent two-component PBE0, in a triple-zeta basis with spin–orbit core potentials on heavy atoms. A light degenerate radical has its first-order lowering instead, and a free F, Cl or Br atom has its hydride's shift plus that lowering (an atom's from the DFT code's built-in PBE atom)."}, "check_against_measurements": "This reaction counts as unchecked, as the check had too few cases like it. On 30 measured transition metals' bond enthalpies (nearly all to F, Cl or methyl, and none of them to Zr or Hf), ωB97M-V is off by a mean of 18 kJ/mol (4.8%), and passes the marks that were set beforehand.", "check_of_the_search": "Of 139 random reactions that were searched again, with 2.5 times the effort and other random starts, 0 of 263 species and 2 of 32 saddles came out over 4 kJ/mol lower. The largest fall in a barrier was 41 kJ/mol (13%). The reaction enthalpies moved by a mean of 0.1 kJ/mol (0.04%). That leaves out 1 whose repeat hadn't ended.", "products_less_reactants": {"enthalpy_at_298_K_kJ_per_mol": {"ωB97M-V": 446.5, "PBE0-D3(BJ)": 425.3, "r²SCAN-D4": 418.8, "ωB97M(2)": 444.5, "CCSD(T)": 439.2}, "agreement": "The 5 values agree on its sign. They span 28 kJ/mol, or 6% of ωB97M-V's.", "its_parts_kJ_per_mol": {"ωB97M-V electronic energy": 457.3, "spin–orbit shift": 0.2, "PBE0-D3(BJ) zero-point energy": -14.9, "heating to 298 K": 4.0}, "PBE0-D3(BJ)_entropy_at_298_K_J_per_mol_K": 156, "ωB97M-V_Gibbs_energy_at_1_bar_kJ_per_mol": {"298 K": 400, "500 K": 369, "700 K": 339}, "D3(BJ)_dispersion's_part_of_PBE0's_value_kJ_per_mol": 9.0}, "the_broken_bond_in_PBE0-D3(BJ)": {"ligand": "NH2", "distances_Å": {"Hf–N": 2.044}, "bond_order": 0.99, "relaxed_force_constant_N_per_m": 295, "ligand's_intrinsic_charge_e": -0.39, "ligand's_Bader_charge_e": -0.65, "electronic_energy_to_part_the_unrelaxed_fragments_kJ_per_mol": 458, "their_relaxation_afterwards_kJ_per_mol": {"the rest": -21, "the ligand": -2}}, "ceilings_on_the_rate": {"method": "A rough ceiling, as no path was searched: the equilibrium constant, times the rate at which the two products would rejoin if every collision of hard spheres 5 Å across did so, and at most kT/h. A barrier to rejoining, a change of spin or the need to line up makes the real rate lower, perhaps by powers of ten. It's the forward rate alone, in the high-pressure limit, so a small molecule at a reactor's pressure can be far slower, and a surface far faster. The rates aren't checked against measurements, and an error of 10 kJ/mol changes one 8-fold at 300 °C. The methods share their entropies, whose error can be tenfold too, and isn't in the spread.", "200 °C": {"log10_of_the_rate_per_s": {"ωB97M-V": -31.2, "PBE0-D3(BJ)": -28.8, "r²SCAN-D4": -28.1, "ωB97M(2)": -30.9, "CCSD(T)": -30.4}, "spread_across_methods_in_powers_of_ten": 3.1, "in_ωB97M-V": {"set_by": "the products' parting", "ΔH_kJ_per_mol": 445, "log10_of_the_prefactor_of_exp(−ΔH/RT)_per_s": 18.0}}, "300 °C": {"log10_of_the_rate_per_s": {"ωB97M-V": -22.6, "PBE0-D3(BJ)": -20.7, "r²SCAN-D4": -20.1, "ωB97M(2)": -22.5, "CCSD(T)": -22.0}, "spread_across_methods_in_powers_of_ten": 2.5, "in_ωB97M-V": {"set_by": "the products' parting", "ΔH_kJ_per_mol": 444, "log10_of_the_prefactor_of_exp(−ΔH/RT)_per_s": 17.8}}, "400 °C": {"log10_of_the_rate_per_s": {"ωB97M-V": -16.7, "PBE0-D3(BJ)": -15.0, "r²SCAN-D4": -14.5, "ωB97M(2)": -16.5, "CCSD(T)": -16.1}, "spread_across_methods_in_powers_of_ten": 2.1, "in_ωB97M-V": {"set_by": "the products' parting", "ΔH_kJ_per_mol": 443, "log10_of_the_prefactor_of_exp(−ΔH/RT)_per_s": 17.7}}}, "species": [{"species": "Hf(NH2)2(NMe2)2", "name": "diamidobis(dimethylamido)hafnium", "formula": "C4H16HfN4", "spin": "singlet", "starts_relaxed": {"by the learned potential": 32, "by DFT, until clearly higher": 3}, "in_PBE0-D3(BJ)": {"bonds_to_the_centre": [{"ligand": "NH2", "count": 2, "distances_Å": {"Hf–N": 2.038}, "bond_order": 1.02, "relaxed_force_constant_N_per_m": 303, "ligand's_intrinsic_charge_e": -0.37}, {"ligand": "NMe2", "count": 2, "distances_Å": {"Hf–N": 2.031}, "bond_order": 0.95, "relaxed_force_constant_N_per_m": 295, "ligand's_intrinsic_charge_e": -0.35}], "angles_degrees": {"N–Hf–N": [107, 109, 110, 112]}, "centre's_charge_e": {"intrinsic": 1.42, "Bader": 2.48}, "dipole_moment_D": 0.27, "highest_filled_level_eV": -5.97, "orbital_gap_eV": 5.61, "zero_point_energy_kJ_per_mol": 555.1, "entropy_at_298_K_J_per_mol_K": 526, "strongest_harmonic_infrared_bands_[cm⁻¹,km/mol]": [[429, 142], [597, 132], [986, 187], [2965, 335], [3001, 197]], "atoms_Å": "Hf 0.000 0.000 0.000; N 1.413 -1.173 0.885; H 1.732 -2.065 0.534; H 2.003 -0.909 1.661; N 0.431 1.973 0.318; H -0.044 2.567 0.982; H 1.092 2.544 -0.189; C -1.061 -1.012 -2.803; N -0.020 -0.462 -1.977; C 1.171 -0.147 -2.728; H -1.946 -1.239 -2.206; H -0.742 -1.943 -3.293; H -1.363 -0.316 -3.601; H 1.587 -1.034 -3.226; H 1.958 0.245 -2.072; H 0.985 0.612 -3.502; C -2.898 0.389 0.264; N -1.814 -0.400 0.800; C -2.251 -1.330 1.807; H -2.536 1.094 -0.495; H -3.398 0.984 1.041; H -3.664 -0.237 -0.217; H -2.992 -2.039 1.409; H -2.721 -0.816 2.658; H -1.404 -1.904 2.185"}}, {"species": "Hf(NH2)(NMe2)2", "name": "amidobis(dimethylamido)hafnium", "formula": "C4H14HfN3", "spin": "doublet", "⟨S²⟩_in_ωB97M-V": 0.752, "starts_relaxed": {"by the learned potential": 32, "by DFT, until clearly higher": 1}, "in_PBE0-D3(BJ)": {"bonds_to_the_centre": [{"ligand": "NH2", "count": 1, "distances_Å": {"Hf–N": 2.028}, "bond_order": 1.09, "relaxed_force_constant_N_per_m": 309, "ligand's_intrinsic_charge_e": -0.36}, {"ligand": "NMe2", "count": 2, "distances_Å": {"Hf–N": 2.017}, "bond_order": 1.03, "relaxed_force_constant_N_per_m": 317, "ligand's_intrinsic_charge_e": -0.32}], "angles_degrees": {"N–Hf–N": [119, 123]}, "centre's_charge_e": {"intrinsic": 0.99, "Bader": 1.88}, "centre's_intrinsic_spin_population": 1.05, "dipole_moment_D": 0.1, "highest_filled_level_eV": -3.98, "orbital_gap_eV": 3.0, "zero_point_energy_kJ_per_mol": 489.8, "entropy_at_298_K_J_per_mol_K": 488, "strongest_harmonic_infrared_bands_[cm⁻¹,km/mol]": [[608, 85], [984, 203], [1295, 101], [2976, 420], [3015, 146]], "atoms_Å": "Hf 0.000 0.000 0.000; N 0.193 0.470 1.963; H 0.574 1.329 2.334; H -0.078 -0.106 2.748; C 0.515 1.278 -2.810; N 0.611 1.343 -1.375; C 1.233 2.565 -0.926; H 0.030 0.352 -3.129; H -0.074 2.112 -3.216; H 1.505 1.312 -3.286; H 1.302 2.594 0.167; H 0.664 3.452 -1.238; H 2.255 2.670 -1.315; C -1.009 -2.355 -1.801; N -0.814 -1.777 -0.498; C -1.290 -2.641 0.556; H -0.630 -1.693 -2.584; H -2.072 -2.539 -2.011; H -0.482 -3.314 -1.903; H -2.366 -2.844 0.463; H -1.135 -2.183 1.540; H -0.767 -3.607 0.562"}}, {"species": "NH2", "name": "aminyl radical", "formula": "H2N", "smiles": "[NH2]", "spin": "doublet", "⟨S²⟩_in_ωB97M-V": 0.753}], "run_times": ["search over shapes, conformers and spins, with the learned potential OrbMol-v2, 3 runs (3 to 25 atoms): 13 to 215 s each on 4 vCPUs (AMD EPYC).", "PBE0-D3(BJ) relaxations and vibrations, in the DFT code (25 atoms): 585 s on 16 vCPUs (AMD EPYC).", "single points in four functionals, with PBE0's charges and bond orders, in the DFT code (25 atoms): 151 s on 16 vCPUs (AMD EPYC).", "PBE0-D3(BJ) relaxations and vibrations, in the DFT code (22 atoms): 798 s on 8 vCPUs (AMD EPYC).", "single points in four functionals, with PBE0's charges and bond orders, in the DFT code (22 atoms): 457 s on 8 vCPUs (AMD EPYC).", "PBE0-D3(BJ) relaxations and vibrations, in the DFT code (3 atoms): 11 s on 4 vCPUs (AMD EPYC).", "single points in four functionals, with PBE0's charges and bond orders, in the DFT code (3 atoms): 13 s on 4 vCPUs (AMD EPYC).", "PBE0 single points without and with spin–orbit coupling, in the DFT code, 2 runs (22 to 25 atoms): 19 to 166 s each on 8 vCPUs (AMD EPYC).", "CCSD(T) in a triple-zeta basis, and MP2 in a quadruple-zeta one, in the DFT code (25 atoms): 31 s on one H200.", "CCSD(T) in a triple-zeta basis, and MP2 in a quadruple-zeta one, in the DFT code (22 atoms): 99 s on one H100.", "PBE0 single points without and with spin–orbit coupling, in the DFT code (3 atoms): 6 s on 4 vCPUs (AMD EPYC).", "CCSD(T) in a triple-zeta basis, and MP2 in a quadruple-zeta one, in the DFT code (3 atoms): 6 s on 4 vCPUs (AMD EPYC).", "PBE0-D3(BJ) single points of the two unrelaxed fragments, in the DFT code (22 atoms): 37 s on 8 vCPUs (AMD EPYC)."]}